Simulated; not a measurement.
{"formula": "Gd4B3C4", "space_group": "P2/m", "property": "electric field gradients and quadrupole couplings", "method": {"name": "r²SCAN", "program": "dft", "known_error": "In our tests on 74 crystals, none a known magnet or with a U, 83 quadrupole couplings lay typically 10% from the measured ones, but small ones can be far off, and in four salts with nearly degenerate d orbitals Fe's Mössbauer splittings were mostly 1.6 to 3 times too large."}, "notes": ["The gradients are for atoms at rest. Vzz is the tensor's principal value of largest size. A coupling is the size of eQVzz/h, for the isotope's tabulated quadrupole moment Q (Stone, IAEA, INDC(NDS)-0833, 2021). A site's number counts its element's sites in the structure's order.", "Spin–orbit coupling is left out, which can move the gradients at and beside Gd. In our tests it moved some heavy elements' by next to nothing, and Bi's in Bi₂Se₃ by over half.", "The gradient at Gd1 and Gd2 is less sure than the known error says: in our tests on three metals, Gd's was 0.4 to 1.6 times the measured one.", "The gradients are those of the magnetic state, whose order, uneven filling of the orbitals or slight distortion can give a site a gradient or an asymmetry that the structure's symmetry forbids. Where it makes a site's atoms differ, the largest is given. An NQR line leaves out the hyperfine field of that order, which would split it.", "The remaining notes are on the crystal's structure and ground state.", "r²SCAN can choose the wrong magnetic order in a metal."], "caution": "The crystal's structure or ground state is in some doubt; see the notes after the results.", "structure": {"cell": {"a": 3.651, "b": 3.66, "c": 11.967, "beta": 97.18}, "sites": [["Gd", "2m", 0.2384, 0, 0.3466], ["Gd", "2n", 0.3522, 0.5, 0.8648], ["B", "1a", 0, 0, 0], ["B", "2n", 0.1788, 0.5, 0.5492], ["C", "2m", 0.1349, 0, 0.1208], ["C", "2n", 0.2676, 0.5, 0.6718]], "relaxed_in": "r²SCAN", "starting_structure": "a measured one from the Crystallography Open Database"}, "values": {"sites": {"Gd1": {"Vzz_1e21_V_per_m2": 10.5, "asymmetry": 0.05, "isotope": "155Gd", "quadrupole_coupling_size_MHz": 322, "highest_NQR_line_MHz": 161}, "Gd2": {"Vzz_1e21_V_per_m2": 22.4, "asymmetry": 0.06, "isotope": "155Gd", "quadrupole_coupling_size_MHz": 689, "highest_NQR_line_MHz": 345}, "B1": {"Vzz_1e21_V_per_m2": -3.02, "asymmetry": 0.01, "Vzz_axis": "towards a neighbouring C", "isotope": "11B", "quadrupole_coupling_size_MHz": 2.97, "highest_NQR_line_MHz": 1.48}, "B2": {"Vzz_1e21_V_per_m2": -2.56, "asymmetry": 0.07, "Vzz_axis": "towards a neighbouring C", "isotope": "11B", "quadrupole_coupling_size_MHz": 2.51, "highest_NQR_line_MHz": 1.26}, "C1": {"Vzz_1e21_V_per_m2": -1.21, "asymmetry": 0.08}, "C2": {"Vzz_1e21_V_per_m2": -2.66, "asymmetry": 0.11}}}, "ground_state": {"method": "r²SCAN", "program": "dft", "energy_above_hull_meV_per_atom": 5, "magnetic_order": "antiferromagnetic", "kind_of_order_is_decided_in_this_method": false}, "notes_on_the_results": {"notes": ["By Löwdin's projections, B1's p orbital along the axis of Vzz holds 0.92 electrons, and the two across it 0.73 each on average; B2's p orbital along the axis of Vzz holds 0.94 electrons, and the two across it 0.76 each on average. These counts move charge from anions to cations, so they compare only between sites with like neighbours, and to about 0.03 electron. In our tests an imbalance of under 0.2 electron followed the gradient poorly.", "At Gd1, Gd2, C1 and C2, a coarser mesh of k-points may change the gradient by up to a quarter, or by 0.04 × 10²¹ V/m² where it is small.", "The remaining notes are on the crystal's structure and ground state.", "The crystal's relaxation began in space group P-1 with 11 atoms in the primitive cell, and ended within 0.03 Å of the higher symmetry of space group P2/m.", "The magnetic order is undecided, since the lowest states are too close to rank with confidence."]}, "run_times": {"this_property": ["r²SCAN single point with electric field gradients, 2 runs (22 atoms, spin-polarised): 3.0 min (280 k-points) and 3.9 min (572 k-points) on 16 vCPUs (AMD EPYC).", "r²SCAN single point (22 atoms, 280 k-points, spin-polarised): 85 s on 16 vCPUs (AMD EPYC).", "Together these used 2.2 vCPU-hours."]}}